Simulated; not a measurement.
{"formula": "Ba4Ir6O19", "space_group": "I23", "property": "orbital make-up of the electronic states", "method": {"name": "r²SCAN, with Löwdin's projections of the states", "program": "our DFT code", "known_error": "In our tests on 61 crystals, our DFT code and VASP agreed within 0.05 eV on a centre and 1 point on a share nine times in ten, but another choice of orbitals often changes a share by 10 to 60% of itself, and typically moves a centre by 0.1 eV, or by 0.3 for an early metal's d and 0.7 for a metal's p."}, "notes": ["Our DFT code projects the states on free atoms' orbitals, made orthogonal by Löwdin's method, and our own script averages over energy, so counts and shares are approximate.", "A shell's centre is the mean energy of the middle 80% of its filled states, over all its element's atoms, and its marks are the means around their 10% and 90% points. Its count includes its share of the bonds, so a formally empty shell has one too.", "What a shell has below the lowest energy that is counted, as in the 2s bands of N, O and F, is left out, so its count can be short.", "Energies are from the Fermi level, and states are counted down to −12 eV, or −17 for Ba 5p. A shell may have gaps between its marks, so its centre is a mean and needn't be a level. Weight in a distant band can pull a mark far out, and the centre too.", "Densities of states are of both spins, and are converged to about 5%, except beside narrow peaks and in dips. Those at the Fermi level are averaged over about 0.1 eV, so beside a steep edge they take in its tail.", "The rest of the states lies in shells that aren't named, such as most elements' outer s, or in no orbital, as between the atoms. Most metals' empty p shells aren't projected on, so their neighbours' counts and shares take in part of that weight.", "The empty d shell of Ba is projected on for the shares, and not for the counts.", "The d shell of Ba is wide enough to take in part of the neighbours' states, so its weight at the Fermi level can be too high.", "These states are calculated without spin–orbit coupling, which would split Ba 5p and Ir 5d.", "The remaining notes are on the crystal's structure and ground state.", "Without a U, r²SCAN can turn an insulating oxide or halide with moments into a metal.", "The magnetic orders were compared without spin–orbit coupling, which is strong on Ir, and can change which is lowest.", "r²SCAN can give a metal moments that are too large, or that the real one lacks, and can choose the wrong order."], "caution": "The crystal's structure or ground state is in some doubt; see the notes after the results.", "structure": {"cell": {"a": 9.435}, "sites": [["Ba", "8c", 0.1544, 0.1544, 0.1544], ["Ir", "12e", 0.1597, 0.5, 0], ["O", "2a", 0, 0, 0], ["O", "12d", 0.3634, 0, 0], ["O", "24f", 0.0093, 0.2962, 0.6533]], "relaxed_in": "r²SCAN", "starting_structure": "a guess, made by putting other elements into another crystal's structure, and relaxing or resizing it with learned potentials"}, "values": {"filled_shells": {"Ba 5p": {"electrons_per_atom": 5.9, "centre_eV": -11.34, "lower_mark_eV": -11.6, "upper_mark_eV": -9.8}, "Ir 5d": {"electrons_per_atom": 6.4, "centre_eV": -4.37, "lower_mark_eV": -7.7, "upper_mark_eV": -0.6}, "O 2p": {"electrons_per_atom": 4.9, "centre_eV": -3.98, "lower_mark_eV": -7.4, "upper_mark_eV": -0.9}}, "states_at_the_fermi_level_per_eV_per_atom": 0.28, "mean_states_per_eV_per_atom_in_ranges_from_the_fermi_level": {"−1.5 to 0 eV": 0.67, "−0.3 to 0 eV": 0.28, "0 to 0.3 eV": 0.5, "0 to 1.5 eV": 0.28}, "shares_at_the_fermi_level_percent": {"Ir 5d": 51, "O 2p": 45, "Ba 5d": 2, "the rest": 3}, "states_at_the_fermi_level_per_eV_per_atom_of_its_element": {"Ba 5d": 0.032, "Ir 5d": 0.69, "O 2p": 0.19}}, "ground_state": {"method": "r²SCAN", "program": "our DFT code", "energy_above_hull_meV_per_atom": 0, "magnetic_order": "antiferromagnetic"}, "notes_on_the_results": {"notes": ["Within 1.5 eV of the Fermi level the density of states, per eV and atom and averaged over about 0.1 eV, is highest (1.60) at −0.90 eV. It stays above half of that from −1.08 to −0.58 eV. Within 1.5 eV of the Fermi level it is lowest (0.000) at the upper end of that range.", "The remaining notes are on the crystal's structure and ground state.", "Spin–orbit coupling takes the ground state's density of states at the Fermi level from 0.28 to 0.46 per eV per atom.", "By the formula's charges, its Ir has four 5d electrons, and in an octahedron spin–orbit coupling usually leaves such an ion with no moment (J = 0). So the real crystal may well have no moments on Ir, and no order of them. In our tests K₂OsBr₆ and Ba₂YIrO₆ kept their moments even with the coupling, though both are really non-magnetic (Warzanowski et al., doi:10.1103/PhysRevB.108.125120, 2023; and Hammerath et al., arXiv:1707.06027, 2017).", "Spin–orbit coupling takes the ground state's largest spin moment from 0.44 to 0.22 μB."]}, "run_times": {"this_property": ["Our DFT code, r²SCAN single point with density of states, 2 runs (58 atoms, 75 k-points, 405-point k-mesh for the density of states, spin-polarised): 17 to 19 min each on 16 vCPUs (AMD EPYC).", "Of these, the runs added for the analysis of the shells (methods run: r²SCAN) used 4.5 vCPU-hours.", "Of these, the runs added for the analysis of the Fermi level (methods run: r²SCAN) used 5.0 vCPU-hours.", "A calculation may also rest on runs that weren't added for it."]}}